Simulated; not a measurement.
{"formula": "Tb10B2Br15", "space_group": "P-1", "property": "electric field gradients and quadrupole couplings", "method": {"name": "r²SCAN+rVV10", "program": "our DFT code", "known_error": "In our tests on 74 crystals, 83 quadrupole couplings of various elements lay typically 10% from the measured ones, and within 25% four times in five, though small ones can be far off."}, "notes": ["The gradients are for atoms at rest. Vzz is the tensor's principal value of largest size. A coupling is the size of eQVzz/h, for the isotope's tabulated quadrupole moment Q (Stone, IAEA, INDC(NDS)-0833, 2021). A site's number counts its element's sites in the structure's order.", "In our tests on five metals of lanthanides with 4f in the core, each relaxed in both codes, our DFT code's and VASP's gradients at atoms other than the lanthanide and Pt differed by up to a quarter, and small ones and their asymmetries by more.", "Any hyperfine field from the 4f moments of Tb is left out.", "The remaining notes are on the crystal's structure and ground state.", "Tb is calculated as trivalent, with its 4f electrons held in the core, so their moment and levels are left out. Its PAW file is pslibrary's, regenerated with an added f projector that was set by agreement with VASP."], "caution": "Some of these results are doubtful; see the notes after them.", "values": {"sites": {"Tb1": {"Vzz_1e21_V_per_m2": null}, "Tb2": {"Vzz_1e21_V_per_m2": null}, "Tb3": {"Vzz_1e21_V_per_m2": null}, "Tb4": {"Vzz_1e21_V_per_m2": null}, "Tb5": {"Vzz_1e21_V_per_m2": null}, "B": {"Vzz_1e21_V_per_m2": 0.09, "asymmetry": 0.59, "isotope": "11B", "quadrupole_coupling_size_MHz": 0.085, "highest_NQR_line_MHz": 0.045}, "Br1": {"Vzz_1e21_V_per_m2": -12.8, "asymmetry": 0.38, "Vzz_axis": "at 88° to its shortest bond (to Tb)", "isotope": "79Br", "quadrupole_coupling_size_MHz": 95.5, "highest_NQR_line_MHz": 48.9}, "Br2": {"Vzz_1e21_V_per_m2": 11.2, "asymmetry": 0.95, "Vzz_axis": "towards a neighbouring Tb", "isotope": "79Br", "quadrupole_coupling_size_MHz": 83.6, "highest_NQR_line_MHz": 47.7}, "Br3": {"Vzz_1e21_V_per_m2": -11.9, "asymmetry": 0.78, "Vzz_axis": "at 89° to its shortest bond (to Tb)", "isotope": "79Br", "quadrupole_coupling_size_MHz": 88.9, "highest_NQR_line_MHz": 48.7}, "Br4": {"Vzz_1e21_V_per_m2": 2.43, "asymmetry": 0.94, "Vzz_axis": "at 38° to its shortest bond (to Tb)", "isotope": "79Br", "quadrupole_coupling_size_MHz": 18.1, "highest_NQR_line_MHz": 10.3}, "Br5": {"Vzz_1e21_V_per_m2": 5.83, "asymmetry": 0.32, "Vzz_axis": "towards a neighbouring Tb", "isotope": "79Br", "quadrupole_coupling_size_MHz": 43.5, "highest_NQR_line_MHz": 22.1}, "Br6": {"Vzz_1e21_V_per_m2": 2.72, "asymmetry": 0.78, "Vzz_axis": "at 35° to its shortest bond (to Tb)", "isotope": "79Br", "quadrupole_coupling_size_MHz": 20.3, "highest_NQR_line_MHz": 11.1}, "Br7": {"Vzz_1e21_V_per_m2": 11.0, "asymmetry": 1.0, "isotope": "79Br", "quadrupole_coupling_size_MHz": 82.4, "highest_NQR_line_MHz": 47.5}, "Br8": {"Vzz_1e21_V_per_m2": 2.06, "asymmetry": 0.87, "Vzz_axis": "towards a neighbouring Tb", "isotope": "79Br", "quadrupole_coupling_size_MHz": 15.4, "highest_NQR_line_MHz": 8.61}}}, "structure": {"cell": {"a": 8.92, "b": 9.689, "c": 10.494, "alpha": 91.09, "beta": 114.54, "gamma": 110.93}, "sites": [["Tb", "2i", 0.1983, 0.5876, 0.7199], ["Tb", "2i", 0.2751, 0.9243, 0.9505], ["Tb", "2i", 0.3246, 0.2568, 0.1807], ["Tb", "2i", 0.4159, 0.9625, 0.6747], ["Tb", "2i", 0.4747, 0.2972, 0.9024], ["B", "2i", 0.4671, 0.8168, 0.8753], ["Br", "1a", 0, 0, 0], ["Br", "2i", 0.0627, 0.348, 0.2326], ["Br", "2i", 0.1139, 0.7038, 0.4655], ["Br", "2i", 0.1569, 0.0571, 0.698], ["Br", "2i", 0.2244, 0.4077, 0.9413], ["Br", "2i", 0.2811, 0.7562, 0.1802], ["Br", "2i", 0.3568, 0.1158, 0.4186], ["Br", "2i", 0.4059, 0.4573, 0.6496]], "relaxed_in": "r²SCAN+rVV10", "starting_structure": "a measured one from the Crystallography Open Database"}, "ground_state": {"method": "r²SCAN+rVV10", "program": "our DFT code", "energy_above_hull_meV_per_atom": 0, "magnetic_order_without_4f_moments": "none"}, "notes_on_the_results": {"notes": ["In 10²¹ V/m², Vzz comes out as −13.0 (asymmetry 0.37) at Tb1, +10.7 (asymmetry 0.79) at Tb2, −15.8 (asymmetry 0.24) at Tb3, −9.69 (asymmetry 0.32) at Tb4 and −13.8 (asymmetry 0.12) at Tb5. That isn't given as a value, since the 4f electrons are frozen as a round shell, which leaves out their own gradient.", "By Löwdin's projections, Br1's p orbital along the axis of Vzz holds 1.87 electrons, and the two across it 1.74 each on average; Br2's p orbital along the axis of Vzz holds 1.73 electrons, and the two across it 1.84 each on average; Br3's p orbital along the axis of Vzz holds 1.87 electrons, and the two across it 1.75 each on average. These counts move charge from anions to cations, so they compare only between sites with like neighbours, and to about 0.03 electron. In our tests an imbalance of under 0.2 electron followed the gradient poorly.", "At B, a coarser mesh of k-points may change the gradient by up to a quarter, or by 0.04 × 10²¹ V/m² where it is small.", "Where the asymmetry is near 1, Vzz's sign and axis say little."]}, "run_times": {"this_property": ["Our DFT code, r²SCAN+rVV10 single point with electric field gradients, 2 runs (27 atoms): 59 s (80 k-points) and 88 s (150 k-points) on 16 vCPUs (AMD EPYC).", "Our DFT code, r²SCAN+rVV10 single point (27 atoms, 144 k-points): 1.7 min on 16 vCPUs (AMD EPYC).", "Together these used 67 vCPU-minutes."]}}